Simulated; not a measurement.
{"formula": "Fe2As", "space_group": "P4/nmm", "property": "relaxed structure and ground state", "method": {"name": "MS2", "program": "VASP 6.6.1", "in_general": "The crystal is relaxed with density functional theory in VASP, a plane-wave PAW code, using MS2, a meta-GGA functional, with spin. DFT starts from a learned potential's guess (PET-MAD or PET-OMat) where that lies near the starting structure, and from the starting structure too where the guess goes far. A few collinear magnetic orders are tried wherever a moment survives, and the relaxation keeps the starting symmetry unless such an order lowers it. All this is at 0 K, for perfectly ordered crystals, without zero-point energy, spin–orbit coupling, a Hubbard U or long-range dispersion forces. VASP gives the energies, forces and stresses, and our own optimiser moves the atoms and the cell, with the stress corrected for the finite cutoff. In our tests, runs on one structure settled in states up to 0.17 eV per atom apart, and volumes were up to 8% too small.", "caveats": ["In our tests on magnetic metals, MS2's runs in VASP on one structure settled in states up to 0.17 eV per atom apart."]}, "structure": {"origin_choice": 2, "cell": {"a": 3.521, "c": 6.117}, "sites": [["Fe", "2a", 0.75, 0.25, 0], ["Fe", "2c", 0.25, 0.25, 0.3449], ["As", "2c", 0.25, 0.25, 0.7289]], "relaxed_in": "MS2", "starting_structure": "a measured one from the Crystallography Open Database", "before_relaxation": {"space_group": "P4/nmm", "origin_choice": 2, "cell": {"a": 3.627, "c": 5.973}, "sites": [["Fe", "2a", 0.75, 0.25, 0], ["Fe", "2c", 0.25, 0.25, 0.33], ["As", "2c", 0.25, 0.25, 0.735]]}}, "values": {"volume_Å3_per_atom": 12.64, "density_g_per_cm3": 8.17, "formation_energy_eV_per_atom": -0.091, "band_gap_eV": 0.0, "magnetic_order": "ferrimagnetic", "net_spin_moment_μB_per_formula_unit": 0.87, "largest_atomic_spin_moment_μB": 2.44}, "measured": ["Measured at an unlisted temperature: a = 3.627 Å and c = 5.973 Å (Arkiv foer Kemi, Mineralogi och Geologi, B 12, 1, 1935; COD 1011298). Cells that old were often given in kX units, and so may be 0.2% too short. The relaxed volume is 3.5% smaller. In the measured cell, the relaxed fractional coordinates put every atom within 0.09 Å of its measured place. One Fe atom's 4 nearest Fe in the measured crystal lie at a mean of 2.68 Å, and in the relaxed one the same atoms lie at a mean of 2.75 Å. Either the calculation or the measurement may be at fault, since published coordinates are often much less sure than the cell."], "notes_on_the_results": {"notes": ["Relaxed Fe₂As: space group P4/nmm, 6 atoms in the primitive cell, 12.64 Å³ per atom, 8.17 g/cm³", "Neighbours: Fe1 has 4 As at 2.42 Å and 8 Fe (4 at 2.49 and 4 at 2.75 Å) [FeAs₄ tetrahedron, angles 93 to 118°]. Fe2 has 5 As (1 at 2.35 and 4 at 2.53 Å) and 4 Fe at 2.75 Å. As has 9 Fe (1 at 2.35, 4 at 2.42 and 4 at 2.53 Å).", "DFT ends in this structure both from the starting structure and from a learned potential's guess.", "Formation energy: −0.091 eV per atom, from ferromagnetic bcc Fe (space group Im-3m) and grey As (space group R-3m).", "Magnetism: undecided, since the lowest states are too close to rank with confidence. One has a net moment of 4.6 μB per formula unit, and the results here are for another, which is ferrimagnetic, with a net moment of 0.87 μB per formula unit (μ₀M = 0.268 T). Spins are parallel out to 2.49 Å, and opposed in all of the Fe1–Fe2 pairs at 2.75 Å and in none of the Fe2–Fe2 pairs at 3.13 Å. The moments within atomic spheres, whose radii are about 0.4 of each atom's shortest bond and so grow with it, are Fe1 −1.61, Fe2 2.44, As 0.04 μB.", "This is the lowest state found from 27 collinear starts (one more did not converge). On one structure from earlier in the search, far from the final one, rougher runs with fewer k-points give the states these energies in meV per Fe, by the share of pairs that are opposed: this order (none of Fe1–Fe1 at 2.57 Å, all of Fe1–Fe2 at 2.71 Å and none of Fe2–Fe2 at 3.25 Å), −112; half of Fe1–Fe1 at 2.57 Å, half of Fe1–Fe2 at 2.71 Å and half of Fe2–Fe2 at 3.25 Å, −45; all of Fe1–Fe1 at 2.57 Å, half of Fe1–Fe2 at 2.71 Å and all of Fe2–Fe2 at 3.25 Å (1.2 to 2.0 μB on Fe), −33; parallel (2.4 to 2.7 μB on Fe), 0. With each relaxed and with the full k-points, this state lies 1.7 meV per Fe below parallel spins. The list leaves out further states, from −27 up.", "Parallel spins gain 73 meV per Fe by a distortion that changes the crystal's symmetry, to which an opposed order led, and the comparison allows for that.", "Band gap (MS2): none, so it is a metal. The density of states at the Fermi level, averaged over about 0.1 eV, is 0.34 per eV per atom. Its spin polarisation is 24%, in favour of the majority spin."]}, "run_times": {"this_calculation": ["VASP, MS2 single point, 45 runs (light settings): from 4.2 min (6 atoms, 64 k-points, spin-polarised) to 4.8 h (12 atoms, 144 k-points, spin-polarised) on 4 vCPUs, summing to 22 h.", "VASP, MS2 single point, 40 runs (spin-polarised): from 4.8 min (6 atoms, 576 k-points) to 3.0 h (12 atoms, 144 k-points, light settings) on 16 vCPUs, summing to 25 h.", "The learned potential PET-OMat, finite-difference Hessian to precondition DFT's relaxation, 40 runs: from 6 s (6 atoms) to 17 s (12 atoms) on 4 vCPUs, summing to 7.1 min.", "VASP, MS2 relaxation, 33 runs (spin-polarised): from 5.8 min (6 atoms, 96 k-points, 3 steps) to 6.0 h (12 atoms, 120 k-points, 15 steps) on 16 vCPUs, summing to 42 h.", "VASP, MS2 relaxation, 7 runs (spin-polarised): from 33 min (12 atoms, 144 k-points, 3 steps) to 5.2 h (24 atoms, 64 k-points, 15 steps) on 32 vCPUs, summing to 9.6 h.", "VASP, MS2 single point, with its SCF unconverged, 2 runs (12 atoms, 144 k-points, spin-polarised, light settings): 2.3 to 2.5 h each on 16 vCPUs.", "VASP, check of an input that wasn't run, unfinished: 2 s on 16 vCPUs (Intel Xeon).", "VASP, MS2 single point with band energies (6 atoms, 576 k-points, bands at 160 k-points, spin-polarised): 12 min on 16 vCPUs (AMD EPYC).", "Together these used 1554 vCPU-hours."]}}